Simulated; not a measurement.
{"formula": "YSF", "space_group": "P6_3/mmc", "property": "Seebeck coefficient against doping and temperature", "of": {"carriers": "electrons"}, "method": {"name": "Boltzmann equation at a constant relaxation time, on r²SCAN's bands with spin–orbit coupling", "program": "The DFT code and BoltzTraP2 26.3.1", "known_error": "In our only tests with gaps over 1 eV in r²SCAN, on three oxides and TiCoSb, whose gaps reach 2.2 eV, it fell short of all 14 measured coefficients, typically by a third. Our checks add no k-points between the lines that a note describes, so a value can occasionally be off by several times what they show, above all where many bands cross near an edge, as in a supercell."}, "notes": ["Each mass is that of one parabolic band with as many electrons and the same conductivity or Seebeck coefficient.", "The values without an axis are for grains of all orientations side by side.", "While one sign of carrier conducts, the coefficient depends on how the relaxation time changes with energy, and not on its length. The second set of values has scattering in proportion to the density of states, which in doped crystals missed measurements by more, nearly always falling short, and sometimes had the wrong sign.", "The highest power factor is sought among the dopings of 10¹⁷ to 10²¹ per cm³ that give the coefficient the carriers' own sign, and leave the Fermi level within 0.5 eV of the gap.", "Doping only moves the Fermi level in the static crystal's bands, which is crude at 10²¹ per cm³. Phonon drag and polarons are left out, and whether the crystal can be so doped or so heated isn't calculated.", "The remaining notes are on the crystal's structure and ground state.", "A real form can lie above another if it is made at high pressure or temperature. DFT can also misrank two forms, as r²SCAN puts rutile above anatase, and hcp Co above bcc.", "The gap in r²SCAN is typically 20 to 30% too narrow, by our tests."], "caution": "The crystal's structure or ground state is in some doubt; see the notes after the results.", "values": {"net_doping_per_cm3": [1e+18, 1e+19, 1e+20, 1e+21], "seebeck_coefficient_microvolt_per_K": {"300 K": [-562, -364, -178, -56], "600 K": [-657, -459, -265, -106], "900 K": [-713, -515, -320, -143]}, "seebeck_coefficient_with_scattering_by_density_of_states_microvolt_per_K": {"300 K": [-513, -317, -134, -25], "600 K": [-600, -402, -210, -62], "900 K": [-655, -457, -263, -98]}, "seebeck_coefficient_by_axis_microvolt_per_K": {"a": {"300 K": [-564, -366, -180, -61], "600 K": [-663, -465, -272, -114], "900 K": [-723, -525, -329, -153]}, "c": {"300 K": [-556, -359, null, null], "600 K": [null, null, null, null], "900 K": [null, null, null, null]}}, "conductivity_over_relaxation_time_1e18_per_ohm_m_s": {"300 K": [0.039, 0.38, 3.8, 33], "600 K": [0.036, 0.36, 3.5, 31], "900 K": [0.033, 0.33, 3.3, 30]}, "conductivity_over_relaxation_time_by_axis_1e18_per_ohm_m_s": {"a": {"300 K": [0.043, 0.43, 4.3, 39], "600 K": [0.041, 0.41, 4.1, 39], "900 K": [0.04, 0.4, 4.0, 38]}, "c": {"300 K": [0.029, 0.29, null, null], "600 K": [null, null, null, null], "900 K": [null, null, null, null]}}, "fermi_level_above_the_conduction_band_bottom_eV": {"300 K": [-0.1, -0.04, 0.03, 0.19], "600 K": [-0.27, -0.15, -0.02, 0.17], "900 K": [-0.45, -0.27, -0.09, 0.15]}, "conductivity_mass_in_electron_masses": {"300 K": [0.73, 0.73, 0.75, 0.86], "600 K": [0.79, 0.79, 0.8, 0.9], "900 K": [0.85, 0.85, 0.86, 0.94]}, "seebeck_mass_in_electron_masses": {"300 K": [1.7, 1.7, 1.7, 1.9], "600 K": [1.8, 1.8, 1.8, 1.9], "900 K": [1.8, 1.8, 1.8, 1.9]}, "highest_power_factor_over_relaxation_time_1e10_W_per_m_K2_s": {"300 K": 13, "600 K": 36, "900 K": 62}, "doping_at_that_power_factor_per_cm3": {"300 K": 2e+20, "600 K": 7e+20, "900 K": 1e+21}, "seebeck_coefficient_at_that_power_factor_microvolt_per_K": {"300 K": -133, "600 K": -130, "900 K": -146}, "gap_of_these_bands_eV": 2.94}, "structure": {"cell": {"a": 4.039, "c": 16.784}, "sites": [["Y", "2a", 0, 0, 0], ["Y", "2c", "1/3", "2/3", 0.25], ["S", "4f", "1/3", "2/3", 0.0861], ["F", "2b", 0, 0, 0.25], ["F", "2d", "1/3", "2/3", 0.75]], "relaxed_in": "r²SCAN", "starting_structure": "a measured one from the Crystallography Open Database"}, "ground_state": {"method": "r²SCAN", "program": "dft", "energy_above_hull_meV_per_atom": 40, "magnetic_order": "none"}, "notes_on_the_results": {"notes": ["The bands have a gap of 2.94 eV, against a gap of 2.97 eV without spin–orbit coupling.", "The sums count the calculated bands' states within 1.2 eV of the band edges, with BoltzTraP2's limit on the Fermi function's argument (fd._FD_XMAX) set to 60. For the second set, our script finds the mean squared velocity at each energy in bins of 0.005 meV, on up to eight randomly shifted k-meshes.", "BoltzTraP2 interpolated the bands from 130 k-points that symmetry leaves distinct, and misses further points near the edges by about 4 meV. The crystal's lattice planes lie up to 16.8 Å apart, so each k-point near a band edge was put on a line of 12 across the zone, at right angles to those planes. As a check, the sums were repeated with lines of half as many, and with a Fourier series that is smoother from one line to the next, each time with other random shifts. That changes the given tables of Seebeck coefficients and conductivities by 4% or less, with a coefficient's size taken as at least 86 μV/K and at most 500. Any that it changes by over 5%, or doesn't give, is null, as is an axis's coefficient wherever its conductivity is. So is any mass or power factor that rests on one, or itself changes by over 10%, or whose best doping isn't settled.", "The remaining notes are on the crystal's structure and ground state.", "The crystal lies 40 meV per atom above another structure of this formula, one from the Materials Project in space group P4/nmm."]}, "run_times": {"this_property": ["r²SCAN+SOC single point with band energies, 2 runs (12 atoms, 72 k-points): 9 s (bands at 24 k-points) and 18 s (bands at 71 k-points) on 16 vCPUs (AMD EPYC).", "r²SCAN+SOC single point with band energies (12 atoms, 72 k-points, bands at 81 k-points): 2.0 min on 4 vCPUs (Intel Xeon).", "BoltzTraP2, band interpolation and Boltzmann transport, 3 runs (12 atoms, 11 bands): from 9 s (76 irreducible k-points) to 12 s (130 irreducible k-points) on 4 vCPUs (AMD EPYC), summing to 33 s.", "Together these used 17 vCPU-minutes."]}}